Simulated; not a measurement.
{"formula": "ZrAg3In", "space_group": "Cmcm", "property": "orbital make-up of the electronic states", "method": {"name": "r²SCAN, with Löwdin's projections of the states", "program": "our DFT code", "known_error": "In our tests on 61 crystals, our DFT code and VASP agreed within 0.05 eV on a centre and 1 point on a share nine times in ten, but another choice of orbitals often changes a share by 10 to 60% of itself, and typically moves a centre by 0.1 eV, or by 0.3 for an early metal's d and 0.7 for a metal's p."}, "notes": ["Our DFT code projects the states on free atoms' orbitals, made orthogonal by Löwdin's method, and our own script averages over energy, so counts and shares are approximate.", "A shell's centre is the mean energy of the middle 80% of its filled states, over all its element's atoms, and its marks are the means around their 10% and 90% points. Its count includes its share of the bonds, so a formally empty shell has one too.", "Energies are from the Fermi level, and states are counted down to −12 eV, or −17 for Zr 4d, In 5s and In 5p. A shell may have gaps between its marks, so its centre is a mean and needn't be a level. Weight in a distant band can pull a mark far out, and the centre too.", "Densities of states are of both spins, and are converged to about 5%, except beside narrow peaks and in dips. Those at the Fermi level are averaged over about 0.1 eV, so beside a steep edge they take in its tail.", "The rest of the states lies in shells that aren't named, such as most elements' outer s, or in no orbital, as between the atoms. Most metals' empty p shells aren't projected on, so their neighbours' counts and shares take in part of that weight.", "These states are calculated without spin–orbit coupling, which would split In 5p."], "values": {"filled_shells": {"Zr 4d": {"electrons_per_atom": 3.2, "centre_eV": -2.08, "lower_mark_eV": -6.0, "upper_mark_eV": -0.3}, "Ag 4d": {"electrons_per_atom": 9.8, "centre_eV": -5.24, "lower_mark_eV": -6.2, "upper_mark_eV": -4.0}, "In 5s": {"electrons_per_atom": 1.3, "centre_eV": -6.3, "lower_mark_eV": -8.1, "upper_mark_eV": -2.1}, "In 5p": {"electrons_per_atom": 2.7, "centre_eV": -2.98, "lower_mark_eV": -6.1, "upper_mark_eV": -0.7}}, "states_at_the_fermi_level_per_eV_per_atom": 0.32, "mean_states_per_eV_per_atom_in_ranges_from_the_fermi_level": {"−1.5 to 0 eV": 0.47, "−0.3 to 0 eV": 0.35, "0 to 0.3 eV": 0.26, "0 to 1.5 eV": 0.55}, "shares_at_the_fermi_level_percent": {"Zr 4d": 59, "In 5p": 11, "Ag 4d": 9, "In 5s": 1, "the rest": 20}, "states_at_the_fermi_level_per_eV_per_atom_of_its_element": {"Zr 4d": 0.94, "Ag 4d": 0.047, "In 5s": 0.015, "In 5p": 0.18}}, "structure": {"cell": {"a": 4.529, "b": 18.336, "c": 4.573}, "sites": [["Zr", "4c", 0, 0.1492, 0.25], ["Ag", "4c", 0, 0.5467, 0.25], ["Ag", "4c", 0, 0.7505, 0.25], ["Ag", "4c", 0, 0.9541, 0.25], ["In", "4c", 0, 0.3531, 0.25]], "relaxed_in": "r²SCAN", "starting_structure": "a calculated one from the Alexandria database"}, "ground_state": {"method": "r²SCAN", "program": "our DFT code", "energy_above_hull_meV_per_atom": 70, "magnetic_order": "none"}, "notes_on_the_results": {"notes": ["Within 1.5 eV of the Fermi level the density of states, per eV and atom and averaged over about 0.1 eV, is highest (0.88) at +1.25 eV. Within 1.5 eV of the Fermi level it is lowest (0.24) at +0.20 eV."]}, "run_times": {"this_property": ["Our DFT code, r²SCAN single point with density of states (10 atoms, 8×8×8 k-mesh, 3,150-point k-mesh for the density of states): 64 s on 16 vCPUs (AMD EPYC)."]}}